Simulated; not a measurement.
{"formula": "Pd2Pt5Ag", "space_group": "Pbam", "property": "optical response and colour of a metal", "method": {"name": "r²SCAN", "program": "dft", "known_error": "In our tests on 21 metals, its reflectance near 633 nm missed the measured one by 4 percentage points in the median, but by 19 to 28 in copper, TiN and AuAl₂, and in an earlier test by 38 in VN."}, "notes": ["The spectrum is that of independent particles, without local fields or spin–orbit coupling. The free electrons' damping isn't calculated, but taken as 0.1 eV. The transitions between bands are smeared by 0.1 eV, and their lifetimes, which would smooth peaks and dips, are left out.", "A reflectance is a flat surface's at normal incidence, and the colour is that of its mirror reflection in daylight. They and ε are means over polarisations. The film is free-standing and has that mean ε, and the sunlight is AM1.5G. The sphere is far smaller than the wavelength, and a value for a range is a mean over photon energy.", "The lowest plasmon is taken as the first energy at which ε₁ rises through zero with an ε₂ under 2, or under 5 if that zero is sharp."], "structure": {"cell": {"a": 5.584, "b": 11.26, "c": 3.912}, "sites": [["Pd", "4g", 0.2436, 0.3774, 0], ["Pt", "2b", 0, 0, 0.5], ["Pt", "4g", 0.236, 0.1302, 0], ["Pt", "4h", 0.013, 0.7488, 0.5], ["Ag", "2d", 0, 0.5, 0.5]], "relaxed_in": "r²SCAN", "starting_structure": "a calculated one from the Alexandria database"}, "values": {"unscreened_plasma_energy_of_free_electrons_eV": 4.35, "least_unscreened_plasma_energy_over_polarisations_eV": 4.15, "polarisation_of_plasmon_and_onset": "none, as they are those of the mean ε", "lowest_plasmon_eV": null, "interband_onset_eV": null, "reflectance_percent": {"450 nm": 69, "550 nm": 73, "633 nm": 76, "650 nm": 76}, "permittivity_at_633_nm": {"ε1": -21, "ε2": 21}, "interband_ε2": {"0.5 eV": 183, "0.75 eV": 97, "1 eV": 60, "1.25 eV": 41, "1.5 eV": 32, "2 eV": 20, "3 eV": 10, "5 eV": 4.6}, "plasmonic_quality_−ε1/ε2_at_633_nm": 0.97, "colour_CIELAB": {"L*": 89, "a*": 0, "b*": 4, "C*": 4}, "sunlight_absorbed_by_an_opaque_piece_percent": 23, "daylight_through_a_10_nm_film_percent": 19, "width_of_hyperbolic_range_eV": 0.0, "absorption_of_a_small_sphere_in_water_um2_per_um3": {"400 to 700 nm": 13, "700 to 1350 nm": 2.3}, "mean_interband_ε2_from_800_to_2500_nm": 72}, "ground_state": {"method": "r²SCAN", "program": "dft", "energy_above_hull_meV_per_atom": 33, "magnetic_order": "none"}, "notes_on_the_results": {"notes": ["The free electrons' plasma energy is 4.35 eV (4.6 along a, 4.3 along b and 4.1 along c). The mean ε₁ first rises through zero at 7.00 eV, but with an ε₂ of 3.6 that is too damped to count as a plasmon. With such a loss a zero counts only if its width is under a fifth of its energy, and this one's width is more than that energy. The mean ε has no plasmon up to 24 eV.", "The mean ε₂ of the transitions between bands is already over 1 at 0.3 eV, the lowest energy that is looked at, so no onset is given.", "The absorption of a small sphere of it in water has no strong, clear peak between 0.5 and 5 eV, but rises to 111 μm² per μm³ by 5 eV. The sphere's plasmon needs ε₁ near −3.5 and a small ε₂.", "From 6.87 eV to 7.12 eV, ε₁ is negative for one polarisation and positive for another, and that is the widest of several such stretches. But to count as hyperbolic it has to be larger in size than ε₂ in both, and no such range is 0.05 eV wide. Within that stretch it comes nearest at 7.01 eV, where ε is −0.10 + 3.5i along a, 0.10 + 3.5i along b and 0.03 + 3.7i along c."]}, "run_times": {"this_property": ["r²SCAN single point with independent-particle optics (16 atoms, 252 k-points, 126-point k-mesh for the optics, 293 bands, k·p interpolation between the k-points): 9.2 min on 4 vCPUs (Intel Xeon)."]}}